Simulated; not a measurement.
{"title": "Selective deposition: binding and first reactions of Mo(CO)₆ [hexacarbonylmolybdenum] on amorphous SiO₂ with 4.1 F per nm²", "notation": "A star marks what is bound to the surface. CO is carbonyl.", "series": [{"series": "Selective deposition: Mo(CO)₆ [hexacarbonylmolybdenum] on each surface", "what_changes": "the surface"}, {"series": "Selective deposition: each precursor on amorphous SiO₂ with 4.1 F per nm²", "what_changes": "the precursor"}], "method": {"slab": "The slab was cut from a glass that the learned potential PET-MAD-S 1.6 quenched from the melt, and that r²SCAN+rVV10 relaxed to zero stress. Its lower part is held, and the cut bonds there are capped with H or OH. That potential chose which silanols to condense, and annealed the top, and r²SCAN+rVV10 then chose among several forms. F took the place of every silanol's OH, and one Si bears two. For this record DFT relaxed all but the 34 held atoms of the slab's 95 (Si₂₉H₆O₅₄F₆), in a periodic cell of 12.05 by 12.04 Å at 91° (1.45 nm²) that is 30 Å high.", "dft": "Plane-wave PAW DFT, with a cutoff of 570 eV (around which the plane waves fade out), the Γ point alone, Gaussian smearing of 0.01 eV and a dipole correction. Each gas is one molecule in a box, at the same cutoff. Structures were converged on r²SCAN+rVV10's own forces, to 0.03 eV/Å unless a doubt says otherwise, by our optimiser, in which a learned potential only chooses the next point. Each energy is then a single point with a search for lower electronic states, magnetic ones included. The values in HSE06-D3(BJ), optB88-vdW, rev-vdW-DF2 and ωB97M-V are such single points on r²SCAN+rVV10's structures, and not those methods' own minima or saddles. The values on a finer k-mesh are single points on the same structures.", "search_for_poses": "Poses of the whole molecule were proposed by the learned potential PET-MAD-S 1.6.0 and another learned potential, from 240 starts and by brief heating. DFT relaxed 6 of the lowest. The bound state is the lowest that stayed whole, of those and of the reactions' own starts, and a lower one may exist.", "search_for_reactions": "The sorts of reaction were chosen by rule, from the molecule's groups and the face's sites. Each was searched with the potential PET-MAD (PET-MAD-S 1.6, learned from r²SCAN without spin), with D3(BJ) added, from many docked starts at a few sites of each kind and from the lowest poses, by climbing from half-made bonds and by driving them. A second search with a learned potential proposed further paths. DFT followed the likeliest paths of the likeliest sorts, going by their tops and by how firmly their products are held. A product is its own path's, and a lower one may lie at another site. A saddle has a negative curvature in DFT, and was followed down on both sides. No barrier was searched for between the gas, the bound state and a path's own start. A lower path, or another reaction altogether, may exist.", "warnings": "The optimiser's points go through the program's interface for dynamics, which can warn of a trajectory's energy whenever the search jumps to an unrelated structure. A real change of electronic state at a given structure shows against its single point, and is then listed as a doubt.", "states": "All of these are r²SCAN+rVV10's, unless a key names another method. An atom's number is its place in the cell, and a bonded neighbour is any atom within about 1.3 times the sum of the covalent radii, which at a saddle can be a mere contact. Energies count from the surface before the step, with any arriving gas far away. An imaginary wavenumber is from DFT's curvature along a direction that the optimiser's model gave, so its size is a lower limit. A slab's gap and edges are those of the whole thin slab at its k-points, surface states and underside included, so they aren't the material's own. Where a molecule has no bound empty level, its LUMO is a state of its box. The dipole is the whole cell's, and is positive where its positive end is on top. Lists of vibrations hold the other atoms still, and so can give a smaller imaginary one. Positions are those of the molecule and the atoms that hold it, with the vacuum along +z."}, "known_errors": ["This method's transition states missed our check against measurements: r²SCAN+rVV10 put 18 of 19, mostly of small molecules on silicon and metals, lower against the gas than experiments do, and was off by 0.38 eV on average (76% of their mean size, or 3.7 decades in a rate at 250 °C), and rev-vdW-DF2 by 0.30 eV (59%). A second check judged r²SCAN+rVV10's mean errors by pass marks that we fixed beforehand. Its measurements are mostly of small molecules, and its desorptions mostly of weakly bound ones, near 200 K. The 55 free-energy barriers to desorption from metals were 22% off, mostly too high, which passes, but is no better than guessing one value for all (rev-vdW-DF2 was 30% off, mostly too low, and misses). Without Au and Ag r²SCAN+rVV10's error is 32%, which would miss. The 31 on bare oxides and graphite were 18% off, which passes (rev-vdW-DF2 was 29% off, and misses). The 20 prefactors of desorption were 1.5 decades off, mostly too high, which only just passes, but is no better than guessing one value for all. The 16 free-energy barriers to a first reaction on metals were 26% off, mostly too low, which misses (rev-vdW-DF2 was 26% off, mostly too low, and misses). The 14 free-energy barriers to a layer's decomposition on metals were 51% off, mostly too high, which misses, and is no better than guessing one value for all (rev-vdW-DF2 was 50% off, and misses). The worst was four times too high, in a perfect layer that left its fragments no free site, and 3 more layers gave no value. The 10 chances that a precursor reacts at a collision were 4.2 decades off, too high in 8, which misses, and is no better than guessing one value for all (rev-vdW-DF2 was 4.0 decades off, too high in 8, and misses). About half of those references are our estimates from the dose that saturates a face, whereas the calculation is for its best site. The 12 chances that H₂ or CH₄ reacts at a collision with a metal were 1.6 decades off, too high in 12, which passes (rev-vdW-DF2 was 1.0 decades off, too high in 10, and passes). The 43 full layers' densities were 27% off, which misses. On metals the outcome was right for 42 of 43 molecules that react on heating, and 18 of 27 that leave whole, which misses. Another 5 of its slowest cases hadn't ended. No rate was checked for a precursor of Mo, Ru or Hf, on a native oxide, or for any precursor on a layer.", "In r²SCAN+rVV10, 39 bound states moved by 0.02 eV on average (1% of the binding), and by 0.2 eV at most. The tops of 34 fastest reactions moved by 0.11 eV (11% of the barrier): four were lower by 0.1 to 0.5 eV, and three were higher, the worst by 0.8 and 1.2 eV. Once a slower reaction's top fell by 0.5 eV, which made it the fastest. Both searches share their potentials and their rules for sites, so they can miss the same path.", "Outside the rates, energies are electronic ones, extrapolated to no smearing, with no zero-point, thermal or entropy terms and no spin–orbit coupling. They hold for this slab and coverage, and the slab's size wasn't varied for this case.", "The face is one ideal slab, without steps, defects or impurities other than any that its description names, and it carries one such molecule in each cell.", "These are calculated steps on ideal slabs, and no forecast of whether or where a film grows, even where the methods agree. A rule that we built on such steps called 22 of 50 published cases of selective deposition rightly (44%), where always saying “no selectivity” gets 25.", "The fluorinated SiO₂ slab isn't in its lowest form. The values here count from the slab as it was prepared, unless they say otherwise."], "binding": {"value": {"quantity": "adsorption energy, which is negative where it binds. With its sign turned it's the barrier to desorption, if none lies in the way of adsorption", "eV": {"r²SCAN+rVV10": -0.66, "HSE06-D3(BJ)": -0.74, "optB88-vdW": -0.83, "rev-vdW-DF2": -0.51, "ωB97M-V": -0.68, "r²SCAN+rVV10 on a finer k-mesh": -0.66}, "agreement": "The slab's 5 methods with dispersion agree on the sign, and span 0.32 eV, or 48% of r²SCAN+rVV10's value."}, "relaxed_poses_above_the_lowest_in_r²SCAN+rVV10_eV": "0.00, 0.00, 0.00, 0.00, 0.16, 0.17. These are the relaxations' own energies, before any search for a lower magnetic state.", "held_by": "no bond or hydrogen bond, going by distances", "shortest_distances_Å": {"its O to the face's Si": 3.16}, "states": {"the surface alone": {"bonded_neighbours_Å": {"Si75": "O73 1.61, O64 1.62, O80 1.63, O89 1.64", "F91": "Si71 1.57"}, "bader_charges_e": {"Si75": 3.35, "F91": -0.86}, "gap_eV": {"r²SCAN+rVV10": 6.5, "HSE06-D3(BJ)": 7.66}, "band_edges_from_the_vacuum_eV": {"r²SCAN+rVV10": {"highest_filled": -8.84, "lowest_empty": -2.34}, "HSE06-D3(BJ)": {"highest_filled": -9.82, "lowest_empty": -2.16}}, "dipole_e_Å": -0.89}, "the free molecule": {"bonded_neighbours_Å": {"Mo96": "C105 2.05, C97 2.05, C103 2.05, C101 2.05, C99 2.05, C107 2.05", "O100": "C99 1.14", "O104": "C103 1.14"}, "bader_charges_e": {"Mo96": 1.45, "O100": -1.18, "O104": -1.18}, "homo_lumo_gap_eV": {"r²SCAN+rVV10": 3.91, "HSE06-D3(BJ)": 4.64}}, "the bound molecule": {"bonded_neighbours_Å": {"Si75": "O73 1.61, O64 1.62, O80 1.63, O89 1.65", "F91": "Si71 1.57", "Mo96": "C103 2.04, C99 2.05, C97 2.05, C107 2.06, C101 2.06, C105 2.06", "O100": "C99 1.14", "O104": "C103 1.14"}, "bader_charges_e": {"Si75": 3.35, "F91": -0.86, "Mo96": 1.45, "O100": -1.19, "O104": -1.19, "sum over the atoms from the gas": 0.0}, "gap_eV": {"r²SCAN+rVV10": 3.78, "HSE06-D3(BJ)": 4.52}, "dipole_e_Å": -0.85}}, "vibrations": {"method": "r²SCAN+rVV10, harmonic, with imaginary wavenumbers written as negative", "moving_atoms": "C6MoO6", "zero_point_energy_less_the_reactants_eV": 0.02, "wavenumbers_per_cm": [2163, 2071, 2066, 2043, 2027, 2025, 620, 617, 617, 530, 529, 527, 488, 487, 482, 424, 415, 407, 391, 386, 381, 345, 343, 342, 113, 107, 103, 96, 92, 86, 78, 72, 66, 46, 43, 37, 32, 27, 20]}, "positions_Å": "O64 12.32 9.37 13.30; Si71 10.27 0.69 14.46; O73 14.31 9.51 14.88; Si75 13.18 8.49 14.36; O80 12.06 7.86 15.36; O89 13.96 7.18 13.76; F91 11.14 0.82 15.76; Mo96 15.55 4.03 16.72; C97 14.53 3.84 18.49; O98 13.94 3.77 19.46; C99 13.92 3.33 15.68; O100 13.06 2.89 15.08; C101 16.15 2.08 16.97; O102 16.43 1.00 17.21; C103 14.92 5.98 16.73; O104 14.60 7.07 16.80; C105 17.26 4.62 17.70; O106 18.21 4.94 18.24; C107 16.44 4.38 14.90; O108 16.86 4.65 13.87"}, "reactions": [{"sort": "loss of its CO to the gas", "equation": "Mo(CO)₆ → Mo(CO)₅* + CO", "reacting_bonds": {"where_the_path's_search_began": "at a F atom bonded to one Si", "bonds_to_form": ["Mo96–F94"], "bonds_to_break": ["Mo96–C97"]}, "outcome": "One saddle was found on the path.", "doubts": ["Some of these results are doubtful; see the notes after them."], "values": [{"quantity": "barrier, from the bound molecule to the highest saddle", "eV": {"r²SCAN+rVV10": 1.61, "HSE06-D3(BJ)": 1.59, "optB88-vdW": 1.58, "rev-vdW-DF2": 1.6, "ωB97M-V": 1.47, "r²SCAN+rVV10 on a finer k-mesh": 1.61}, "agreement": "The slab's 5 methods with dispersion span 0.14 eV, or 9% of r²SCAN+rVV10's value."}, {"quantity": "energy of the highest saddle, from the reactants apart", "eV": {"r²SCAN+rVV10": 0.95, "HSE06-D3(BJ)": 0.84, "optB88-vdW": 0.75, "rev-vdW-DF2": 1.09, "ωB97M-V": 0.79, "r²SCAN+rVV10 on a finer k-mesh": 0.95}, "agreement": "The slab's 5 methods with dispersion agree on the sign, and span 0.34 eV, or 36% of r²SCAN+rVV10's value."}, {"quantity": "reaction energy with all the products on the surface, from the reactants apart", "eV": {"r²SCAN+rVV10": 0.88, "HSE06-D3(BJ)": 0.77, "optB88-vdW": 0.69, "rev-vdW-DF2": 1.02, "ωB97M-V": 0.71, "r²SCAN+rVV10 on a finer k-mesh": 0.88}, "agreement": "The slab's 5 methods with dispersion agree on the sign, and span 0.33 eV, or 38% of r²SCAN+rVV10's value."}, {"quantity": "reaction energy with the by-product in the gas, from the reactants apart", "eV": {"r²SCAN+rVV10": 1.01, "HSE06-D3(BJ)": 0.91, "optB88-vdW": 0.85, "rev-vdW-DF2": 1.12, "ωB97M-V": 0.83, "r²SCAN+rVV10 on a finer k-mesh": 1.01}, "agreement": "The slab's 5 methods with dispersion agree on the sign, and span 0.29 eV, or 29% of r²SCAN+rVV10's value."}, {"quantity": "desorption energy of the by-product, which includes the surface's relaxation afterwards, with no barrier searched for", "eV": {"r²SCAN+rVV10": 0.13, "HSE06-D3(BJ)": 0.14, "optB88-vdW": 0.16, "rev-vdW-DF2": 0.1, "ωB97M-V": 0.13, "r²SCAN+rVV10 on a finer k-mesh": 0.13}, "agreement": "The slab's 5 methods with dispersion agree on the sign, and span 0.06 eV, or 46% of r²SCAN+rVV10's value."}], "states": [{"state": "the path's start", "is": "a minimum", "energy_eV": -0.66, "lengths_Å": {"Mo96–F94": 4.02, "Mo96–C97": 2.06}, "bonded_neighbours_Å": {"F94": "Si74 1.57", "Mo96": "C107 2.04, C99 2.05, C103 2.05, C101 2.06, C97 2.06, C105 2.06", "C97": "O98 1.14, Mo96 2.06"}, "bader_charges_e": {"F94": -0.86, "Mo96": 1.45, "C97": 0.94, "sum over the atoms from the gas": 0.0}, "gap_eV": {"r²SCAN+rVV10": 3.78, "HSE06-D3(BJ)": 4.52}, "dipole_e_Å": -0.85}, {"state": "the saddle", "is": "a saddle", "energy_eV": 0.95, "lengths_Å": {"Mo96–F94": 2.81, "Mo96–C97": 3.42}, "angles_deg": {"C97–Mo96–F94": 59}, "imaginary_wavenumber_per_cm": 50, "bonded_neighbours_Å": {"F94": "Si74 1.58", "Mo96": "C107 1.92, C99 2.04, C101 2.04, C103 2.05, C105 2.06", "C97": "O98 1.13"}, "bader_charges_e": {"F94": -0.87, "Mo96": 1.41, "C97": 1.19}, "gap_eV": {"r²SCAN+rVV10": 2.58, "HSE06-D3(BJ)": 3.31}, "dipole_e_Å": -0.93}, {"state": "the path's end", "is": "a minimum", "energy_eV": 0.88, "lengths_Å": {"Mo96–F94": 2.5, "Mo96–C97": 4.46}, "bonded_neighbours_Å": {"F94": "Si74 1.59, Mo96 2.50", "Mo96": "C107 1.94, C99 2.03, C101 2.04, C103 2.05, C105 2.06, F94 2.50", "C97": "O98 1.13"}, "bader_charges_e": {"F94": -0.87, "Mo96": 1.41, "C97": 1.2}, "gap_eV": {"r²SCAN+rVV10": 2.7, "HSE06-D3(BJ)": 3.43}, "dipole_e_Å": -1.08}, {"state": "the surface after the step", "is": "a minimum", "lengths_Å": {"Mo96–F94": 2.51}, "bonded_neighbours_Å": {"F94": "Si74 1.59, Mo96 2.51", "Mo96": "C107 1.94, C99 2.03, C101 2.04, C103 2.06, C105 2.06, F94 2.51"}, "bader_charges_e": {"F94": -0.86, "Mo96": 1.41}, "gap_eV": {"r²SCAN+rVV10": 2.71, "HSE06-D3(BJ)": 3.43}, "band_edges_from_the_vacuum_eV": {"r²SCAN+rVV10": {"highest_filled": -6.22, "lowest_empty": -3.51}, "HSE06-D3(BJ)": {"highest_filled": -6.58, "lowest_empty": -3.15}}, "dipole_e_Å": -1.1}, {"state": "the leaving gas", "is": "a molecule of CO", "bonded_neighbours_Å": {"C97": "O98 1.13"}, "bader_charges_e": {"C97": 1.21}, "homo_lumo_gap_eV": {"r²SCAN+rVV10": 7.82, "HSE06-D3(BJ)": 9.19}}], "vibrations_at_its_top": {"method": "r²SCAN+rVV10, harmonic, with imaginary wavenumbers written as negative", "moving_atoms": "C6MoO6", "zero_point_energy_less_the_reactants_eV": -0.04, "wavenumbers_per_cm": [2182, 2131, 2051, 2020, 2002, 1971, 638, 611, 609, 564, 557, 539, 509, 488, 420, 411, 390, 383, 376, 360, 345, 158, 112, 105, 100, 93, 90, 82, 73, 72, 60, 51, 46, 41, 35, 31, 26, 21, -51]}, "positions_Å": {"the saddle": "Si74 7.34 1.93 14.80; F94 7.12 2.88 16.05; Mo96 4.55 3.82 16.69; C97 5.65 0.79 17.86; O98 5.04 -0.12 18.09; C99 3.37 2.38 15.86; O100 2.64 1.61 15.42; C101 4.87 4.62 14.84; O102 4.92 5.14 13.82; C103 3.98 3.17 18.55; O104 3.57 2.88 19.58; C105 5.63 5.30 17.63; O106 6.13 6.16 18.19; C107 3.04 5.00 16.74; O108 2.17 5.76 16.74", "the surface after the step": "Si74 7.34 1.92 14.79; F94 7.08 2.87 16.04; Mo96 4.84 3.73 16.75; C99 3.71 2.31 15.82; O100 2.96 1.58 15.35; C101 4.76 4.86 15.06; O102 4.66 5.51 14.11; C103 4.85 2.54 18.43; O104 4.79 1.89 19.36; C105 5.76 5.24 17.79; O106 6.18 6.11 18.41; C107 3.15 4.51 17.30; O108 2.15 4.99 17.61"}, "notes_on_the_results": {"doubts": ["At the saddle none of the step's own bonds is clearly forming or breaking: each is either well beyond a bond's length or little changed by the unstable mode, in which C97 moves most. So it's either a very loose saddle or that of another motion on the way, such as a group's turning. Values that rest on it are this path's, and a better path may lie lower."]}}], "rates": {"about": "Rates are by transition-state theory, from each named method's energies on r²SCAN+rVV10's structures, with a value for each temperature. The spread is the range of the methods' logarithms. rev-vdW-DF2 and optB88-vdW are close kin, so their agreement shows little. Gases are ideal, with their translation, rigid rotation, symmetry number and spin. Calculated vibrations are r²SCAN+rVV10's harmonic ones, of the whole molecule and of the surface's light atoms that it engages. A small imaginary one counts as real, and any under 50 cm⁻¹ is raised to that. Every site is taken to cover 0.2 nm², to match the calculated one, to ignore its neighbours and to trap each molecule that strikes it while it's empty. Desorption follows from that by detailed balance. “At once” marks a constant over kT/h, about 10¹³ s⁻¹, where this theory fails and no spread is given. A reaction's rate is how fast an unreacted site is converted for good, if that were its only reaction. A product can fall back until its by-product leaves, or until a further step uses it up, which is assumed to take a second. Only the time that a site spends unreacted is counted, so a rate can exceed that step's. The rate includes the wait for a molecule, so it can't exceed the collisions, and methods that all reach that limit may still differ on the barrier. Tunnelling, other conformers and a weakly bound molecule's free gliding are left out, so the spread isn't the whole error. These are single steps on an ideal face, and not rates of growth.", "celsius": [150, 250, 350, 450], "gas_pressure_Pa": 10, "log10_collisions_with_a_site_per_second": [4.2, 4.2, 4.1, 4.1], "the_whole_molecule": {"vibrations": "calculated", "entropy_of_adsorption_J_per_mol_K_at_250_C_and_1_bar": -177, "desorption": {"log10_prefactor_per_second_at_250_C": 17.2, "arrhenius_activation_energy_eV_at_250_C": {"r²SCAN+rVV10": 0.54, "optB88-vdW": 0.72, "HSE06-D3(BJ)": 0.63, "ωB97M-V": 0.56}, "log10_rate_constant_per_second": {"r²SCAN+rVV10": [10.7, 11.9, 12.8, "at once"], "rev-vdW-DF2": [12.5, "at once", "at once", "at once"], "optB88-vdW": [8.6, 10.2, 11.3, 12.1], "HSE06-D3(BJ)": [9.6, 11.1, 12.1, 12.7], "ωB97M-V": [10.4, 11.7, 12.6, "at once"], "spread": [3.9, null, null, null]}}, "log10_share_of_sites_taken_if_it_did_not_react": {"r²SCAN+rVV10": [-6.5, -7.8, -8.7, -9.3], "rev-vdW-DF2": [-8.3, -9.2, -9.9, -10.3], "optB88-vdW": [-4.4, -6.1, -7.2, -8.0], "HSE06-D3(BJ)": [-5.4, -6.9, -7.9, -8.6], "ωB97M-V": [-6.2, -7.6, -8.5, -9.1], "spread": [3.9, 3.1, 2.7, 2.3]}}, "reactions": [{"equation": "Mo(CO)₆ → Mo(CO)₅* + CO", "vibrations": "calculated", "over_its_transition_state_from_the_bound_molecule": {"log10_prefactor_per_second_at_250_C": 14.4, "arrhenius_activation_energy_eV_at_250_C": {"r²SCAN+rVV10": 1.59, "rev-vdW-DF2": 1.59, "optB88-vdW": 1.57, "HSE06-D3(BJ)": 1.57, "ωB97M-V": 1.46}, "log10_rate_constant_per_second": {"r²SCAN+rVV10": [-4.6, -1.0, 1.5, 3.3], "rev-vdW-DF2": [-4.5, -0.9, 1.6, 3.3], "optB88-vdW": [-4.3, -0.7, 1.7, 3.5], "HSE06-D3(BJ)": [-4.3, -0.8, 1.7, 3.4], "ωB97M-V": [-2.9, 0.4, 2.6, 4.3], "spread": [1.7, 1.4, 1.1, 1.0]}}, "log10_reverse_rate_constant_per_second": {"r²SCAN+rVV10": [10.7, 10.9, 11.0, 11.1], "rev-vdW-DF2": [10.7, 10.9, 11.0, 11.1], "optB88-vdW": [10.9, 11.0, 11.1, 11.2], "HSE06-D3(BJ)": [10.8, 10.9, 11.0, 11.1], "ωB97M-V": [10.6, 10.8, 10.9, 11.0], "spread": [0.3, 0.2, 0.2, 0.2]}, "desorption_of_its_by_product": {"log10_rate_constant_per_second": {"r²SCAN+rVV10": ["at once", "at once", "at once", "at once"], "rev-vdW-DF2": ["at once", "at once", "at once", "at once"], "optB88-vdW": [12.7, 12.9, 13.0, 13.1], "HSE06-D3(BJ)": ["at once", "at once", "at once", "at once"], "ωB97M-V": ["at once", "at once", "at once", "at once"]}}, "log10_chance_that_a_colliding_molecule_reacts_before_it_leaves": {"r²SCAN+rVV10": [-15.3, -12.9, -11.3, -10.0], "rev-vdW-DF2": [-17.0, -14.3, -12.4, -11.0], "optB88-vdW": [-12.9, -10.9, -9.6, -8.6], "HSE06-D3(BJ)": [-14.0, -11.9, -10.4, -9.3], "ωB97M-V": [-13.4, -11.4, -10.0, -8.9], "spread": [4.1, 3.4, 2.8, 2.4]}, "log10_rate_per_site_per_second": {"r²SCAN+rVV10": [-11.1, -8.7, -7.1, -6.0], "rev-vdW-DF2": [-12.8, -10.1, -8.3, -7.0], "optB88-vdW": [-8.7, -6.8, -5.5, -4.6], "HSE06-D3(BJ)": [-9.8, -7.7, -6.3, -5.2], "ωB97M-V": [-9.2, -7.2, -5.9, -4.9], "spread": [4.1, 3.3, 2.8, 2.4]}}]}, "notes_on_the_results": {"doubts": ["This is one patch of 1.5 nm² of one glass, whose sites differ from each other and from other patches'. It has strained small rings, and hollows about 5 Å deep. Its highest filled level lies at its back."]}, "run_times": ["placing of the adsorbate's starts, by geometry alone: 5 s on 4 vCPUs (AMD EPYC).", "relaxations with a learned potential, and not DFT, 2 runs (108 atoms): 3 to 45 s each on one shared H100.", "anneals by molecular dynamics, and relaxations with a learned potential, and not DFT, 2 runs (106 to 108 atoms): 12 to 41 s each on one shared H100.", "search for poses with the learned potential PET-MAD-S 1.6.0 and D3 (108 atoms): 2,207 s on 16 vCPUs (AMD EPYC).", "r²SCAN+rVV10 relaxation, with the learned potential PET-MAD choosing the steps, 10 runs (95 to 108 atoms): 42 to 1,159 s each on 16 vCPUs (AMD EPYC, Intel Xeon).", "r²SCAN+rVV10 single point, with a search for lower electronic states, 10 runs (95 to 108 atoms): 58 to 541 s each on 16 vCPUs (AMD EPYC, Intel Xeon).", "r²SCAN+rVV10 relaxation of a molecule in the DFT code, with the learned potential PET-MAD choosing the steps, 2 runs (2 to 13 atoms): 16 to 93 s each on 8 vCPUs (AMD EPYC).", "r²SCAN+rVV10 single point of a molecule in the DFT code, with a search for lower electronic states, 4 runs (2 to 13 atoms): 28 to 126 s each on 8 vCPUs (AMD EPYC, Intel Xeon).", "search for the step's paths with the learned potential PET-MAD and D3(BJ) (108 atoms): 2,846 s on 16 vCPUs (AMD EPYC).", "first guesses at the step's saddles with the learned potential PET-MAD and D3(BJ) (108 atoms): 324 s on 16 vCPUs (AMD EPYC).", "searches for saddles and their ends with a learned potential, and not DFT, 3 runs (108 atoms): 45 to 353 s each on one shared H100.", "turning groups about their bonds, with no energies: 3 s on 4 vCPUs (AMD EPYC).", "checks of the proposed structures with the learned potential PET-MAD and D3(BJ) (108 atoms): 152 s on 8 vCPUs (AMD EPYC).", "r²SCAN+rVV10 search for saddles and their ends in the DFT code, with the learned potential PET-MAD choosing the steps (108 atoms): 3,336 s on 32 vCPUs (Intel Xeon).", "rev-vdW-DF2 single point of a molecule in the DFT code, with a search for lower electronic states, 2 runs (2 to 13 atoms): 24 to 28 s each on 8 vCPUs (AMD EPYC).", "optB88-vdW single point of a molecule in the DFT code, with a search for lower electronic states, 2 runs (2 to 13 atoms): 21 to 29 s each on 8 vCPUs (AMD EPYC).", "HSE06-D3(BJ) single point of a molecule in the DFT code, with a search for lower electronic states (13 atoms): 12 s on one H100.", "ωB97M-V single point of a molecule in the DFT code, with a search for lower electronic states (13 atoms): 28 s on one H100.", "HSE06-D3(BJ) single point of a molecule in the DFT code, with a search for lower electronic states (2 atoms): 27 s on 8 vCPUs (Intel Xeon).", "ωB97M-V single point of a molecule in the DFT code, with a search for lower electronic states (2 atoms): 43 s on 8 vCPUs (AMD EPYC).", "rev-vdW-DF2 single point, with a search for lower electronic states, 2 runs (95 to 108 atoms): 41 to 90 s each on 16 vCPUs (AMD EPYC, Intel Xeon).", "optB88-vdW single point, with a search for lower electronic states, 2 runs (95 to 108 atoms): 38 to 98 s each on 16 vCPUs (AMD EPYC, Intel Xeon).", "HSE06-D3(BJ) single point, with a search for lower electronic states, 2 runs (95 to 108 atoms): 239 to 303 s each on 16 vCPUs (AMD EPYC).", "ωB97M-V single point, with a search for lower electronic states, 2 runs (95 to 108 atoms): 359 to 643 s each on 16 vCPUs (AMD EPYC).", "rev-vdW-DF2 single points on 4 structures in the DFT code, with a search for lower electronic states (108 atoms): 197 s on 16 vCPUs (AMD EPYC).", "optB88-vdW single points on 4 structures in the DFT code, with a search for lower electronic states (108 atoms): 168 s on 16 vCPUs (AMD EPYC).", "HSE06-D3(BJ) single points on 4 structures in the DFT code, with a search for lower electronic states (108 atoms): 1,285 s on 16 vCPUs (Intel Xeon).", "ωB97M-V single points on 4 structures in the DFT code, with a search for lower electronic states (108 atoms): 2,412 s on 16 vCPUs (AMD EPYC).", "r²SCAN+rVV10 single points on 4 structures in the DFT code, with a search for lower electronic states (108 atoms): 1,965 s on 16 vCPUs (Intel Xeon).", "r²SCAN+rVV10 force constants by finite differences in the DFT code, 5 runs (95 to 108 atoms): 67 to 2,528 s each on 16 vCPUs (AMD EPYC, Intel Xeon).", "r²SCAN+rVV10 force constants by finite differences in the DFT code, 2 runs (2 to 13 atoms): 40 to 405 s each on 8 vCPUs (AMD EPYC)."]}